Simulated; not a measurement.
{"formula": "NaSbP2S6", "space_group": "P2_1/c", "property": "relaxed structure and formation energy", "method": {"name": "r²SCAN", "program": "dft", "known_error": "On layered and molecular crystals in our tests, it missed measured formation enthalpies by 0.09 eV per atom on average, and without dispersion forces made volumes 4% too large. Its competing phases and elements may have used any of our builds. Put on one zero, their energies agreed within 0.13 meV per atom in nine of ten, but about one magnetic run in fifty ended in another state."}, "notes": ["A learned potential took the relaxation's first steps, and DFT finished it. No distortion of lower symmetry was looked for, except any that an order of spins or orbitals brings, so the crystal may be unstable against one.", "The values with spin–orbit coupling rest on a further run, with no atom moved. All the others leave it out.", "The hull is built from a list of measured and predicted phases of these elements, in the same method. Most of those were relaxed by a learned potential and then loosely by DFT, which in a few left the potential's cell as it was.", "A label such as P1 counts that element's sites, in the structure's order.", "The formation energy is relative to bcc Na, rhombohedral Sb, black P (measured enthalpies usually start from red P or else from white P, which lies higher) and orthorhombic S₈.", "The gap in r²SCAN is typically 20 to 30% too narrow, by our tests."], "structure": {"cell": {"a": 11.386, "b": 7.312, "c": 11.785, "beta": 109.06}, "sites": [["Na", "4e", 0.0949, 0.1127, 0.3805], ["Sb", "4e", 0.3639, 0.655, 0.6779], ["P", "4e", 0.252, 0.1227, 0.7024], ["P", "4e", 0.2555, 0.5993, 0.3345], ["S", "4e", 0.0776, 0.2108, 0.6334], ["S", "4e", 0.1569, 0.6942, 0.7239], ["S", "4e", 0.1858, 0.502, 0.4562], ["S", "4e", 0.3193, 0.5098, 0.0817], ["S", "4e", 0.3738, 0.192, 0.3043], ["S", "4e", 0.4345, 0.6932, 0.3907]], "relaxed_in": "r²SCAN", "before_relaxation": {"source": "a calculated one from the Materials Project", "space_group": "P2_1/c", "cell": {"a": 11.426, "b": 7.41, "c": 11.935, "beta": 108.96}, "sites": [["Na", "4e", 0.0969, 0.1114, 0.3796], ["Sb", "4e", 0.368, 0.6607, 0.6791], ["P", "4e", 0.2538, 0.1216, 0.7041], ["P", "4e", 0.256, 0.6, 0.3347], ["S", "4e", 0.0799, 0.21, 0.6338], ["S", "4e", 0.1579, 0.6964, 0.7244], ["S", "4e", 0.1875, 0.5058, 0.4567], ["S", "4e", 0.3228, 0.5094, 0.0848], ["S", "4e", 0.3757, 0.1935, 0.3041], ["S", "4e", 0.4358, 0.6913, 0.39]]}}, "values": {"formation_energy_eV_per_atom": -0.529, "energy_above_hull_meV_per_atom": 0, "cohesive_energy_eV_per_atom": 3.34, "band_gap_eV": 2.32, "gap_is_direct": false, "least_direct_gap_eV": 2.43, "density_g_per_cm3": 2.86, "volume_Å3_per_atom": 23.18, "magnetic_order": "none", "formation_energy_with_spin_orbit_eV_per_atom": -0.526, "band_gap_with_spin_orbit_eV": 2.26, "least_direct_gap_with_spin_orbit_eV": 2.38, "dimensions_of_bonding": 2, "is_polar": false, "nearest_neighbours_Å": {"P–S": 1.98, "Sb–S": 2.6, "Na–S": 3.0}, "neighbours": {"Na": "7 S at 3.00 to 3.13 Å [1 more S at 3.62 Å]", "Sb": "6 S at 2.60 to 3.13 Å [2 more S at 3.69 to 3.74 Å]", "P1 and P2": "3 S at 1.98 to 2.07 Å and 1 P at 2.24 Å", "S1": "1 P at 1.99 Å and 3 Na (1 at 3.04 and 2 at 3.13 Å)", "S2": "1 P at 2.07 Å, 1 Sb at 2.60 Å (P–S–Sb 83°) and 2 Na at 3.07 and 3.13 Å", "S3 and S4": "1 P at 1.98 to 2.06 Å, 1 Sb at 2.68 to 2.96 Å and 1 Na at 3.00 to 3.06 Å", "S5": "1 P at 2.03 Å and 2 Sb at 2.93 and 3.13 Å", "S6": "1 P at 2.05 Å and 1 Sb at 2.62 Å (P–S–Sb 83°)"}, "shortest_distances_of_other_pairs_Å": {"Sb–P": 3.11}, "lowest_mixture_of_other_formulas": [{"formula": "SbPS4", "space_group": "P-1", "share_of_atoms": 0.6, "formation_energy_eV_per_atom": -0.325, "structure_is_from": "the Materials Project"}, {"formula": "Na4P2S6", "space_group": "C2/m", "share_of_atoms": 0.3, "formation_energy_eV_per_atom": -1.012, "structure_is_from": "the Materials Project"}, {"formula": "PS", "space_group": "P2_1/c", "share_of_atoms": 0.1, "formation_energy_eV_per_atom": -0.194, "structure_is_by_analogy": true}], "energy_above_that_mixture_meV_per_atom": -11}, "notes_on_the_results": {"notes": ["Through its 7 S, Na shares edges with 3 Na and 1 P, and corners with 2 Na, 4 Sb and 5 P. Through its 6 S, Sb shares an edge with 1 P, and corners with 4 Na, 2 Sb (Sb–S–Sb 103°) and 4 P. Through its 3 S, P1 shares an edge with 1 Na, and corners with 2 Na and 3 Sb. Through its 3 S, P2 shares an edge with 1 Sb, and corners with 3 Na and 1 Sb.", "The strongest bonds, judged by their lengths, form layers, and the shortest contact between those is Sb–S at 3.13 Å.", "The PS in the mixture lies 30 meV per atom below a measured form, which is in space group C2/c (COD 2106562).", "Another structure of this formula, one from the Materials Project in space group P2_1, lies 6 meV per atom above the crystal.", "The relaxed crystal is itself among the listed phases, one from the Materials Project, and the Materials Project or the COD lists a sample in its space group.", "No moments survive from a start with parallel spins.", "The band gap is indirect, from the zone-boundary point k = (0.5, 0.5, 0) to a point near k = (0, 0.17, 0). The least direct gap lies at a point near k = (0.45, 0.37, 0). Here k is in the reciprocal axes of the conventional cell."]}, "run_times": {"relaxation_and_ground_state": ["The learned potential PET-MAD, first guess at the structure, which DFT may not use (40 atoms): 14 s on 4 vCPUs (AMD EPYC).", "r²SCAN single point (40 atoms, 12 k-points, spin-polarised): 16 s on 16 vCPUs (AMD EPYC).", "r²SCAN single point (40 atoms, 12 k-points): 20 s on 4 vCPUs (AMD EPYC).", "r²SCAN relaxation, 2 runs (40 atoms): 22 s (48 k-points, 2 steps) and 38 s (12 k-points, 12 steps) on 16 vCPUs (AMD EPYC).", "r²SCAN single point with band energies, 3 runs (40 atoms, 12 k-points): from 25 s (bands at 31 k-points) to 48 s (bands at 58 k-points) on 16 vCPUs (AMD EPYC), summing to 1.8 min.", "r²SCAN+SOC single point with band energies (40 atoms, 12 k-points, bands at 14 k-points): 43 s on 16 vCPUs (AMD EPYC).", "Together these used 63 vCPU-minutes."]}}